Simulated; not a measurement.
{"formula": "La2Ni2Te", "space_group": "P-6m2", "property": "electric field gradients and quadrupole couplings", "method": {"name": "r²SCAN+rVV10", "program": "our DFT code", "known_error": "In our tests on 74 crystals, 83 quadrupole couplings of various elements lay typically 10% from the measured ones, and within 25% four times in five, though small ones can be far off."}, "notes": ["The gradients are for atoms at rest. Vzz is the tensor's principal value of largest size. A coupling is the size of eQVzz/h, for the isotope's tabulated quadrupole moment Q (Stone, IAEA, INDC(NDS)-0833, 2021). A site's number counts its element's sites in the structure's order.", "Spin–orbit coupling is left out, which can move the gradients at and beside Te. In our tests it moved some heavy elements' by next to nothing, and Bi's in Bi₂Se₃ by over half."], "caution": "Some of these results are doubtful; see the notes after them.", "values": {"sites": {"La": {"Vzz_1e21_V_per_m2": -8.68, "asymmetry": 0.0, "Vzz_axis": "along c", "isotope": "139La", "quadrupole_coupling_size_MHz": 43.2, "highest_NQR_line_MHz": 9.27}, "Ni1": {"Vzz_1e21_V_per_m2": 2.01, "asymmetry": 0.0, "isotope": "61Ni", "quadrupole_coupling_size_MHz": 7.86, "highest_NQR_line_MHz": 3.93}, "Ni2": {"Vzz_1e21_V_per_m2": 2.18, "asymmetry": 0.0, "isotope": "61Ni", "quadrupole_coupling_size_MHz": 8.54, "highest_NQR_line_MHz": 4.27}, "Te": {"Vzz_1e21_V_per_m2": 6.41, "asymmetry": 0.0}}}, "structure": {"cell": {"a": 4.153, "c": 8.343}, "sites": [["La", "2g", 0, 0, 0.2272], ["Ni", "1c", "1/3", "2/3", 0], ["Ni", "1e", "2/3", "1/3", 0], ["Te", "1d", "1/3", "2/3", 0.5]], "relaxed_in": "r²SCAN+rVV10", "starting_structure": "a calculated one, made by putting other elements into a structure from the Materials Project or the Crystallography Open Database and relaxing it with the learned potential PET-OMat"}, "ground_state": {"method": "r²SCAN+rVV10", "program": "our DFT code", "energy_above_hull_meV_per_atom": 55, "magnetic_order": "none"}, "notes_on_the_results": {"notes": ["The gradient at Ni1 and Ni2 is less sure than the known error says. In our repeats of gradients over 0.3 × 10²¹ V/m² that passed our other checks, our DFT code's and VASP's sizes differed by over a quarter at 17 of 48 sites of Ni and 12 of 44 of Ir, against 4% of all others.", "At Ni1, Ni2 and Te, a coarser mesh of k-points may change the gradient by up to a quarter, or by 0.04 × 10²¹ V/m² where it is small."]}, "run_times": {"this_property": ["Our DFT code, r²SCAN+rVV10 single point with electric field gradients (5 atoms, 4,000 k-points): 23 s on 16 vCPUs (AMD EPYC).", "Our DFT code, r²SCAN+rVV10 single point with electric field gradients (5 atoms, 1,800 k-points): 44 s on 4 vCPUs (AMD EPYC).", "Together these used 9.1 vCPU-minutes."]}}